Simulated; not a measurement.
{"formula": "Li4SrBr6", "space_group": "Cmcm", "property": "effective masses", "method": {"name": "r²SCAN without spin–orbit coupling or phonons, as the bare bands' conductivity masses, averaged over each edge's carriers at 300 K", "program": "The DFT code and BoltzTraP2 26.3.1", "known_error": "We have no test on bands as narrow as its holes', whose masses depend strongly on the functional, and whose real carriers often hop as small polarons, while in our tests the electrons' masses of 12 semiconductors were 8% off HSE06's."}, "notes": ["A carrier's mass is the harmonic mean over directions.", "The distance to the next band is the least at one k-point, among the states within 0.1 eV of the edge.", "Coordinates of k are in the reciprocal axes of the conventional cell.", "The remaining notes are on the crystal's structure and ground state.", "The gap of a halide in r²SCAN is typically 25 to 35% too narrow, by our tests."], "values": {"electron_mass_mₑ": 0.88, "electron_masses_by_direction_mₑ": {"along a": 0.46, "along b": 0.83, "along c": 27}, "electron_density_of_states_mass_mₑ": 1.4, "effective_density_of_conduction_states_at_300_K_per_cm3": 4e+19, "conduction_bottom_at": "zone-boundary point k = (0, 1, 0)", "distance_to_the_next_conduction_band_eV": 0.0, "hole_mass_mₑ": 3.1, "hole_masses_by_direction_mₑ": {"along b": 1.7, "along c": 5.2, "along a": 5.5}, "hole_density_of_states_mass_mₑ": 4.8, "effective_density_of_valence_states_at_300_K_per_cm3": 2.6e+20, "valence_top_at": "Γ", "distance_to_the_next_valence_band_eV": 0.0}, "structure": {"cell": {"a": 4.057, "b": 12.987, "c": 19.857}, "sites": [["Li", "8f", 0, 0.0962, 0.1206], ["Li", "8f", 0, 0.362, 0.0383], ["Sr", "4c", 0, 0.8381, 0.25], ["Br", "4a", 0, 0, 0], ["Br", "4c", 0, 0.1644, 0.25], ["Br", "8f", 0, 0.2753, 0.584], ["Br", "8f", 0, 0.4499, 0.1571]], "relaxed_in": "r²SCAN", "starting_structure": "a calculated one from the Alexandria database"}, "ground_state": {"method": "r²SCAN", "program": "dft", "energy_above_hull_meV_per_atom": 17, "magnetic_order": "none"}, "run_times": {"this_property": ["r²SCAN single point with band energies, 6 runs (22 atoms, 24 k-points): from 11 s (bands at 77 k-points) to 22 s (bands at 320 k-points) on 16 vCPUs (AMD EPYC), summing to 1.7 min.", "BoltzTraP2, band interpolation and Boltzmann transport (22 atoms, 14 bands, 480 irreducible k-points): 20 s on 4 vCPUs (AMD EPYC).", "Together these used 29 vCPU-minutes."]}}